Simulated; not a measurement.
{"film": "amorphous In–Ga–Zn oxide (In:Ga:Zn = 3:1:2)", "defect": "an oxygen vacancy", "method": "Plane-wave PAW DFT in VASP 6.6.1, with the potentials In_d, Ga_d_GW, Zn, O and H, at 450 eV, in a periodic amorphous cell of about 72 metal atoms, made self-consistent at the one k-point (¼, ¼, ¼). Each run begins with a rough one in PBEsol, which in a charged cell gives a BRMIX warning, as it starts from neutral atoms. Every run is a single point at a structure that r²SCAN relaxed in our DFT code, in a cell that a learned potential had quenched. A defect's structure is a minimum from a search about one site. It needn't be the lowest there, nor its charge the stable one. The cell has one defect for about 100 O, and a uniform background cancels any charge. Its O are matched to the perfect film's by the least movement, which also names any vacant site, and a distance from the defect is from the nearest of that site and its H. r²SCAN and LAK are meta-GGAs, and HSE06 is a screened hybrid. A quadrupole coupling, as NMR sees it, is C_Q = eQV_zz/h, where V_zz is the largest principal value in size of the electric field gradient at the nucleus, with the atoms at rest and no spin. η is that tensor's asymmetry, from 0 to 1, and near 1 the sign of C_Q means little. Q is 2.85783 for ²H, −25.58 for ¹⁷O, 772 for ¹¹⁵In, 107 for ⁷¹Ga and 122 for ⁶⁷Zn, in mb (Pyykkö, Mol. Phys. 116, 1328, 2018), the last good to 8%. The cores are frozen, so their polarisation is left out. The atoms described are any H, any hydroxyl's O, the nearest metal to any H on metal and, where electrons are trapped, the nearby metal or pair of metals whose spheres gain most s electrons in r²SCAN. Beside an H, those must also match the metals that hold the electrons in our DFT code. If that leaves no O or no metal, the most changed one is added, which is that within 4 Å whose 1s level the defect moves most, up or down. In, Ga and Zn count as bonded to O within 2.65, 2.35 and 2.5 Å, and to H within 2.45, 2.2 and 2.25, and H to O within 1.3.", "film's_making": "The film is modelled by 7 cubic, periodic and stoichiometric cells of 168 atoms, with no surface and no hydrogen of their own. A learned potential cooled each from a melt, at 10 K/ps from 1,900 to 700 K, at no pressure. 1 more of this film's cells was dropped for beginning to crystallise. r²SCAN relaxed the cells to zero pressure, though a cube keeps a shear stress of about 1 GPa, and aged them: it put a vacancy (neutral, and +2) or a proton at each O, or a hydride beside each metal atom, relaxed, undid that and relaxed again, and kept any form that was over 0.04 eV lower with no O–O or metal–metal bond. A wider search can still find lower ones. A sputtered or ALD film isn't made so, and its structure may differ.", "known_errors": "Against PySCF's r²SCAN with all electrons in 11 small molecules, the gradients at In, Ga and Zn were on average 10 to 12% too small with the usual potentials, and 2 to 4% with semicore ones, which free the next s and p shells. With either they were about 4% too small at O, and 3% too large at H. In four cells of amorphous InGaZnO₄, semicore potentials raised In's by 10%, Ga's by 9% and Zn's by 4%. No value here is corrected for that. In five defects' cells with the usual potentials, a cutoff of 600 eV or four k-points moved an element's in r²SCAN by under 1% on average. No larger cell was tried, and no second code has repeated a film.", "lab_check": "Against seven measured couplings of Zn, Ga and O in crystalline oxides and hydroxides, r²SCAN's median miss was 20%, which misses our bar of 15%, LAK's 20% and HSE06's 18%. r²SCAN's were 20 to 26% too small at three Ga, 43% at the one Zn, and up to 17% too large at three O. With semicore potentials, which we tried afterwards, its median miss was 18%. We found none at In or H, or in a film.", "series": "Quadrupole couplings: oxygen vacancies in amorphous In–Ga–Zn oxide (In:Ga:Zn = 3:1:2)", "cell": {"name": "cell 1, site 101", "atoms_with_no_defect": "In36 Ga12 Zn24 O96", "side_Å": 12.97, "film's_density_g/cm³": 6.19}, "charge": "0", "metals_about_the_vacant_site_in_the_perfect_film": "In2Ga", "atoms_within_4_Å_of_the_defect_or_described_below,_by_their_numbers_in_this_cell,_xyz_in_Å": "the vacant site: 0.00 0.00 0.00; In 19: -1.19 -0.82 -0.83; In 11: -0.46 0.27 1.82; Ga 36: 1.62 1.57 -0.40; O 94: 1.37 1.33 1.39; O 122: 2.24 0.35 -1.59; O 112: -1.87 0.91 -1.85; O 152: -1.32 2.31 1.25; O 147: -0.20 -1.36 -2.80; O 151: 0.52 2.95 -1.05; In 8: -1.65 2.73 -0.80; O 137: -1.34 -2.97 -0.76; O 97: 0.55 -1.02 3.30; O 105: 1.48 -2.94 1.18; O 101: -3.33 -1.30 0.12; O 103: -2.44 0.03 2.66; In 12: 1.39 -0.17 -3.42; In 10: 0.47 3.12 2.38; Zn 62: -3.01 -1.72 1.94; O 156: -0.19 1.62 3.64; In 7: -0.36 -3.90 0.82", "about_this_form": ["In r²SCAN this form's highest filled level lies over the conduction edge or within 0.3 eV of it, so in a larger cell the band may take its electrons."], "nuclei": [{"nucleus": "¹⁷O of atom 101", "is": "the most changed O within 4 Å", "neighbours_(and_how_many_O_each_metal_has)": "Zn at 1.89 Å (4 O), Zn at 1.99 Å (5 O), In at 2.15 Å (5 O), In at 2.39 Å (4 O)", "from_the_defect_Å": 3.57, "in_the_perfect_film": "Zn at 1.90 Å (4 O), Zn at 2.03 Å (5 O), In at 2.19 Å (5 O), In at 2.29 Å (5 O)", "moved_from_there_Å": 0.09, "in_the_perfect_film_in_r²SCAN": {"C_Q_MHz": -2.56, "η": 0.58}, "C_Q_MHz": {"r²SCAN": 1.83, "LAK": 1.85, "HSE06": 1.88}, "η": {"r²SCAN": 0.84, "LAK": 0.82, "HSE06": 0.8}}, {"nucleus": "¹¹⁵In of atom 19", "is": "a metal with a share of the trapped electrons", "neighbours": "O at 2.12, 2.15, 2.27 and 2.39 Å; nearest metal In at 2.96 Å", "from_the_defect_Å": 1.67, "in_the_perfect_film": "O at 2.06, 2.06, 2.10, 2.19 and 2.29 Å; nearest metal In at 3.22 Å", "moved_from_there_Å": 0.45, "s_electrons_gained_in_r²SCAN": 0.12, "in_the_perfect_film_in_r²SCAN": {"C_Q_MHz": -240, "η": 0.29}, "C_Q_MHz": {"r²SCAN": 266, "LAK": 270, "HSE06": 284}, "η": {"r²SCAN": 0.51, "LAK": 0.36, "HSE06": 0.42}}, {"nucleus": "¹¹⁵In of atom 11", "is": "a metal with a share of the trapped electrons", "neighbours": "O at 2.16, 2.16, 2.21, 2.29 and 2.29 Å; nearest metal In at 2.96 Å", "from_the_defect_Å": 1.89, "in_the_perfect_film": "O at 2.10, 2.10, 2.17, 2.18, 2.20 and 2.25 Å; nearest metal In at 2.97 Å", "moved_from_there_Å": 0.26, "s_electrons_gained_in_r²SCAN": 0.07, "in_the_perfect_film_in_r²SCAN": {"C_Q_MHz": 147, "η": 0.99}, "C_Q_MHz": {"r²SCAN": 146, "LAK": 154, "HSE06": 159}, "η": {"r²SCAN": 0.12, "LAK": 0.23, "HSE06": 0.16}}], "other_atoms_within_4_Å": {"columns": "the atom (and its neighbours), its distance from the defect in Å, C_Q in MHz in the perfect film in r²SCAN, the same here in r²SCAN, LAK and HSE06, and η here in r²SCAN", "rows": ["Ga 36 (4 O, was 5 O) 2.29 -14.8 -21.9 -22.0 -22.9 0.93", "O 94 (In2Ga, was In2GaZn) 2.36 1.82 -2.66 -2.59 -2.80 0.71", "O 122 (In2Ga, was In3Ga) 2.77 -3.02 -4.29 -4.01 -4.47 0.58", "O 112 (In3) 2.78 4.89 4.78 4.36 5.05 0.37", "O 152 (In4) 2.94 2.37 1.91 -1.84 2.14 1.00", "O 147 (In3) 3.12 6.13 6.19 5.69 6.55 0.50", "O 151 (In2GaZn) 3.17 4.47 -4.66 -4.47 -4.82 0.97", "In 8 (6 O) 3.29 141 -117 -116 -125 0.44", "O 137 (In3) 3.34 4.21 3.96 3.69 4.23 0.47", "O 97 (In2GaZn) 3.50 1.48 1.31 1.27 1.37 0.67", "O 105 (InGa2) 3.50 5.40 5.06 4.75 5.26 0.14", "O 103 (In3Zn) 3.60 3.22 3.62 3.41 3.76 0.44", "In 12 (5 O) 3.70 -134 -193 -193 -205 0.21", "In 10 (6 O) 3.96 209 -199 -197 -209 0.64", "Zn 62 (4 O) 3.98 -20.2 -22.2 -22.4 -23.2 0.72", "O 156 (In2Zn2) 3.99 2.13 1.99 1.89 -2.08 0.97", "In 7 (5 O) 4.00 -220 -205 -203 -218 0.60"]}, "run_times": ["r²SCAN ground state, with core levels and field gradients, in VASP, 2 runs (167 to 168 atoms): 529 to 566 s each on 16 vCPUs (AMD EPYC, Intel Xeon).", "LAK ground state, with core levels and field gradients, in VASP (167 atoms): 1,017 s on 16 vCPUs (Intel Xeon).", "HSE06 ground state, with core levels and field gradients, in VASP (167 atoms): 3,115 s on 16 vCPUs (AMD EPYC)."]}